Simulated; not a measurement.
{"title": "Infrared bands of the groups that end Ge(110), with one H on each top Ge atom", "sort": "a face's ending", "surface": "Ge(110), with one H on each top Ge atom", "series": [{"series": "faces that are ended with H", "what_changes": "the surface", "here": "Ge(110), with one H on each top Ge atom"}], "method": {"structures": "The slab was cut from the bulk crystal, with 5 atomic layers and an H-capped back. The lowest layer and its H are held. r²SCAN+rVV10 in our DFT code relaxed the slab. The periodic cell is 12.00 by 11.31 Å at 90°, with about 10 Å of vacuum along z. For this record each method relaxed all but the 24 held atoms again, in that same cell, by our quasi-Newton optimiser on VASP's forces, to 0.015 eV/Å unless a doubt says otherwise.", "dft": "Plane-wave PAW DFT in VASP 6.6.1, with a cutoff of 520 eV, a 2×2 mesh of k-points shifted from Γ by 0.5 and 0.5 of a step, Gaussian smearing of 0.01 eV, a dipole correction, and no spin unless a note says so. The slab's Ge has no semicore shells, but for some or all of the atoms that move. A value is r²SCAN+rVV10's unless it names another method.", "vibrations": "Each method's force constants are from central differences of its forces, at ±0.03 Å, or ±0.015 Å for an H on C, N, O, F or another H. Only the atoms whose positions are listed move: the top's ending groups, and usually the atoms that hold them. The others are held in place, and atoms that a translation of the slab relates share their constants.", "bands": "A band gathers nearby modes with one assignment, and gives their summed intensity and their mean wavenumber, weighted by the intensities of r²SCAN+rVV10's modes. Another method's modes, and those with every moving H replaced by D, are matched by overlap, and left out where that is poor. Modes under 300 cm⁻¹ aren't given, nor the slab's own, nor most that are dark because like groups move out of phase. A band's coupling is the kinetic energy that the held neighbours would have as free masses, as a share of its own. It's stated from 4%, where the band is less sure, and the band is left out from 8%, or from 30% for a ligand's own motion. Some that are given still lie among the slab's own phonons, and would mix with them.", "assignments": "Our code makes the assignments, by each bond's share of the potential energy and the bends' kinetic energies. Shares are rough for bends, and for bonds in a ring or a bridge, so a name with a share under half is unsure too. “On” lists a group's bonded neighbours, and a dash says nothing of a bond's order. A force constant is the Cartesian one between the bond's two atoms, along the bond, and not a valence one.", "intensities": "An intensity is the usual double-harmonic one, per mole of cells, for only the named directions of the field. The normal one is from the slope of the whole cell's dipole, so it includes the slab's screening, and is that for a field in the vacuum. That slope is found from the forces in fields of ±0.1 V/Å. No in-plane one is given for a structure with spin, a gap under 0.5 eV or Born charges that failed our checks, where a band that looks weak may be strong for a field along the surface.", "anharmonicity": "“With anharmonicity” is an estimate for stretches of H, which takes each bond as a Morse oscillator whose exponent is from DFT's forces at ±0.06 Å, with one exponent for all of a carbon's H. It's rough for hydrogen-bonded groups."}, "known_errors": ["Against 31 measured bands of groups on semiconductors, r²SCAN+rVV10's wavenumbers (with anharmonicity for stretches of H, and otherwise harmonic) are a median 0.6% off, or 12 cm⁻¹, with 12 too high. 30 are within 6%, and the worst is 7% off. Of 23 differences of 20 cm⁻¹ or more between like bands, 23 have the right sign, and their median error is 30%. That passed our marks, which were a median of 2.5%, nine in ten within 6%, four signs in five, and differences to 50%.", "Intensities weren't checked on surfaces. In 21 measured bands of 8 small gases, r²SCAN+rVV10's are a median 18% off, and lie between 0.7 and 1.6 times the measured ones, which are themselves unsure by 10 to 20%.", "On 10 structures, letting one more shell of atoms move moved the bands above 1200 cm⁻¹ by a median of under 0.1% (at most 0.9%), and moved or split the lower ones by a median 0.7% (at most 7.4%). The former's intensities of over 10 km/mol changed by a median of under 1% (at most 87%).", "On 10 structures, a cutoff of 800 eV with finer grids (or on a metal a finer k-mesh and semicore shells) moved the bands above 1200 cm⁻¹ by a median 0.4% (at most 0.9%), and moved or split the lower ones by a median 0.2% (at most 2.1%). The former's intensities of over 10 km/mol changed by a median 3% (at most 25%).", "Wavenumbers are unscaled, and are for this one structure at rest, with its periodic images moving in phase. Overtones, Fermi resonances, line widths, temperature, other conformers and sites, and coupling to groups that are held are all left out."], "on_this_surface": {"moving_atoms": "Ge₁₂H₁₂", "modes_given": "36 of 72", "bands": [{"assignment": "Ge–H stretch of GeH on three Ge", "at": "Ge49 Ge50 Ge51 Ge52 Ge53 Ge54 Ge55 Ge56 Ge57 Ge58 Ge59 Ge60", "modes": 12, "harmonic_per_cm": {"r²SCAN+rVV10": 2065, "rev-vdW-DF2": 1966, "PBEsol": 1995}, "range_per_cm": [2042, 2065], "with_anharmonicity_per_cm": 1984, "harmonic_with_D_per_cm": 1470, "normal_intensity_km_per_mol": {"r²SCAN+rVV10": 210, "rev-vdW-DF2": 190, "PBEsol": 170}, "bond_Å": {"r²SCAN+rVV10": 1.543, "rev-vdW-DF2": 1.559, "PBEsol": 1.552}, "force_constant_eV_per_Å2": 14.8}, {"assignment": "bend of GeH on three Ge", "at": "Ge49 Ge50 Ge51 Ge52 Ge53 Ge54 Ge55 Ge56 Ge57 Ge58 Ge59 Ge60", "modes": 24, "harmonic_per_cm": {"r²SCAN+rVV10": 558, "rev-vdW-DF2": 543, "PBEsol": 542}, "range_per_cm": [553, 590], "harmonic_with_D_per_cm": 398, "normal_intensity_km_per_mol": {"r²SCAN+rVV10": 14, "rev-vdW-DF2": 15, "PBEsol": 10}}], "agreement": "rev-vdW-DF2's wavenumbers lie a mean 3.7% below r²SCAN+rVV10's. PBEsol's wavenumbers lie a mean 3.1% below r²SCAN+rVV10's.", "positions_Å": "Ge49 6.00 1.42 13.95; Ge50 6.00 -4.23 13.95; Ge51 -2.00 1.43 13.95; Ge52 -2.00 -4.23 13.95; Ge53 2.00 1.42 13.95; Ge54 2.00 -4.23 13.95; Ge55 4.00 2.81 13.95; Ge56 4.00 -2.85 13.95; Ge57 8.00 2.81 13.95; Ge58 -4.00 -2.85 13.95; Ge59 0.00 2.81 13.95; Ge60 0.00 -2.85 13.95; H73 6.00 0.53 15.21; H74 6.00 -5.13 15.21; H75 -2.00 0.53 15.21; H76 -2.00 -5.13 15.21; H77 2.00 0.53 15.21; H78 2.00 -5.13 15.21; H79 4.00 3.71 15.21; H80 4.00 -1.95 15.21; H81 8.00 3.71 15.21; H82 -4.00 -1.95 15.21; H83 0.00 3.71 15.21; H84 0.00 -1.94 15.20"}, "run_times": ["r²SCAN+rVV10 relaxation in VASP, after a rough warm-up in PBEsol (84 atoms): 2,989 s on 32 vCPUs (AMD EPYC).", "r²SCAN+rVV10 force constants and dipole derivatives by finite differences in VASP, after a rough warm-up in PBEsol, 2 runs (84 atoms): 4,719 to 9,835 s each on 32 vCPUs (AMD EPYC, Intel Xeon).", "r²SCAN+rVV10 forces in two fields along the normal in VASP, after a rough warm-up in PBEsol (84 atoms): 1,053 s on 32 vCPUs (AMD EPYC).", "rev-vdW-DF2 relaxation in VASP, after a rough warm-up in PBEsol (84 atoms): 1,411 s on 16 vCPUs (Intel Xeon).", "rev-vdW-DF2 force constants and dipole derivatives by finite differences in VASP, after a rough warm-up in PBEsol, 2 runs (84 atoms): 2,568 to 4,094 s each on 16 vCPUs (AMD EPYC).", "rev-vdW-DF2 forces in two fields along the normal in VASP, after a rough warm-up in PBEsol (84 atoms): 755 s on 16 vCPUs (AMD EPYC).", "PBEsol relaxation in VASP, after a rough warm-up in PBEsol (84 atoms): 497 s on 16 vCPUs (Intel Xeon).", "PBEsol force constants and dipole derivatives by finite differences in VASP, after a rough warm-up in PBEsol, 2 runs (84 atoms): 1,812 to 2,611 s each on 16 vCPUs (AMD EPYC).", "PBEsol Born charges by perturbation theory in VASP, after a rough warm-up in PBEsol (84 atoms): 4,013 s on 16 vCPUs (Intel Xeon).", "PBEsol forces in two fields along the normal in VASP, after a rough warm-up in PBEsol (84 atoms): 521 s on 16 vCPUs (Intel Xeon)."]}